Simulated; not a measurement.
{"formula": "Bi2CdS4", "space_group": "C2/m", "property": "formation and cohesive energy", "units": {"formation energy": "eV per atom", "cohesive energy": "eV per atom"}, "notes": ["These energies are for 0 K, without zero-point motion, and without spin–orbit coupling unless their method names it.", "The starting structure is a calculated one from the Open Quantum Materials Database, with 14 atoms in the primitive cell.", "A method without structure_from relaxed the crystal itself. Its time sums all of its runs on this crystal, with any search of magnetic orders. A method with structure_from starts from that ground state, whose runs its time leaves out, and so does one with relaxed_again_from, which then relaxes the crystal by its own method. Runs on elements and free atoms, which many crystals share, are mostly left out too. Machines differ, so like runs' times can differ severalfold. K-points are counted before symmetry."], "calculated": {"the local density approximation": [{"method": "LDA", "program": "our DFT code", "notes": ["Its PAW files were made for PBE, and in tests two programs' LDA formation energies typically differed by 0.01 eV per atom, and by 0.02 in oxides."], "values": {"formation energy": -0.463}, "vCPU_hours": 0.12, "longest_run": "Our DFT code, LDA relaxation (14 atoms, 36 k-points, 9 steps): 26 s on 4 vCPUs (Intel Xeon)"}], "GGAs": [{"method": "BLYP", "program": "our DFT code", "values": {"formation energy": -0.414}, "vCPU_hours": 0.12, "longest_run": "Our DFT code, BLYP relaxation (14 atoms, 36 k-points, 10 steps): 16 s on 4 vCPUs (AMD EPYC)"}, {"method": "PBE", "program": "VASP 6.6.1", "values": {"formation energy": -0.426}}, {"method": "PBE", "program": "our DFT code", "values": {"formation energy": -0.434}, "vCPU_hours": 0.13, "longest_run": "Our DFT code, PBE relaxation (14 atoms, 36 k-points, 9 steps): 27 s on 4 vCPUs (Intel Xeon)"}, {"method": "PBEsol", "program": "our DFT code", "values": {"formation energy": -0.457}, "vCPU_hours": 0.12, "longest_run": "Our DFT code, PBEsol single point with band energies (14 atoms, 36 k-points, bands at 100 k-points): 14 s on 16 vCPUs (Intel Xeon)"}, {"method": "PBEsol", "program": "VASP 6.6.1", "values": {"formation energy": -0.448}}, {"method": "revPBE", "program": "our DFT code", "values": {"formation energy": -0.387}, "vCPU_hours": 0.17, "longest_run": "Our DFT code, revPBE relaxation (14 atoms, 36 k-points, 9 steps): 30 s on 4 vCPUs (Intel Xeon)"}, {"method": "RPBE", "program": "our DFT code", "values": {"formation energy": -0.387}, "vCPU_hours": 0.15, "longest_run": "Our DFT code, RPBE relaxation (14 atoms, 36 k-points, 10 steps): 16 s on 4 vCPUs (AMD EPYC)"}], "GGAs with dispersion forces": [{"method": "BEEF-vdW", "program": "VASP 6.6.1", "values": {"formation energy": -0.456}}, {"method": "optB86b-vdW", "program": "VASP 6.6.1", "values": {"formation energy": -0.488}}, {"method": "optB88-vdW", "program": "VASP 6.6.1", "values": {"formation energy": -0.503}}, {"method": "PBE+D3", "program": "our DFT code", "values": {"formation energy": -0.494}, "vCPU_hours": 0.18, "longest_run": "Our DFT code, PBE+D3 relaxation (14 atoms, 36 k-points, 7 steps): 22 s on 4 vCPUs (Intel Xeon)"}, {"method": "rev-vdW-DF2", "program": "VASP 6.6.1", "values": {"formation energy": -0.485}}, {"method": "revPBE+D3", "program": "our DFT code", "values": {"formation energy": -0.529}, "vCPU_hours": 0.17, "longest_run": "Our DFT code, revPBE+D3 relaxation (14 atoms, 36 k-points, 9 steps): 26 s on 4 vCPUs (Intel Xeon)"}, {"method": "rVV10", "program": "VASP 6.6.1", "values": {"formation energy": -0.486}}, {"method": "vdW-DF-cx", "program": "VASP 6.6.1", "values": {"formation energy": -0.482}}, {"method": "vdW-DF2", "program": "VASP 6.6.1", "values": {"formation energy": -0.491}}, {"method": "vdW-DF3-opt2", "program": "VASP 6.6.1", "values": {"formation energy": -0.487}}], "meta-GGAs": [{"method": "LAK", "program": "VASP 6.6.1", "values": {"formation energy": -0.538}}, {"method": "MS2", "program": "VASP 6.6.1", "values": {"formation energy": -0.45}}, {"method": "OFR2", "program": "VASP 6.6.1", "notes": ["In our tests this functional took one or more elements, which it isn't run on, to energies that seem too low by over 0.1 eV per atom. A compound could do the same."], "values": {"formation energy": -0.497}}, {"method": "revTPSS", "program": "VASP 6.6.1", "notes": ["In our tests this functional took one or more elements, which it isn't run on, to energies that seem too low by over 0.1 eV per atom. A compound could do the same."], "values": {"formation energy": -0.46}}, {"method": "r²SCAN", "program": "our DFT code", "values": {"formation energy": -0.532, "cohesive energy": 3.03}, "vCPU_hours": 0.25, "longest_run": "Our DFT code, r²SCAN single point (14 atoms, 36 k-points, spin-polarised): 20 s on 4 vCPUs (Intel Xeon)"}, {"method": "r²SCAN", "program": "VASP 6.6.1", "values": {"formation energy": -0.533, "cohesive energy": 3.01}}, {"method": "r²SCAN", "program": "ABINIT 10.8.3", "values": {"formation energy": -0.538}}, {"method": "r²SCAN+D3", "program": "our DFT code", "values": {"formation energy": -0.553}, "vCPU_hours": 0.24, "longest_run": "Our DFT code, r²SCAN+D3 relaxation (14 atoms, 36 k-points, 8 steps): 21 s on 16 vCPUs (Intel Xeon)"}, {"method": "r²SCAN+D4", "program": "our DFT code", "values": {"formation energy": -0.553}, "vCPU_hours": 0.24, "longest_run": "Our DFT code, r²SCAN+D4 single point (14 atoms, 36 k-points, spin-polarised): 20 s on 4 vCPUs (Intel Xeon)"}, {"method": "r²SCAN+rVV10", "program": "our DFT code", "values": {"formation energy": -0.55, "cohesive energy": 3.23}, "vCPU_hours": 0.33, "longest_run": "Our DFT code, r²SCAN+rVV10 relaxation (14 atoms, 36 k-points, 8 steps): 15 s on 16 vCPUs (Intel Xeon)"}, {"method": "r²SCAN-L", "program": "VASP 6.6.1", "notes": ["In our tests this functional took one or more elements, which it isn't run on, to energies that seem too low by over 0.1 eV per atom. A compound could do the same."], "values": {"formation energy": -0.549}}, {"method": "SCAN", "program": "VASP 6.6.1", "values": {"formation energy": -0.44}}, {"method": "r²SCAN+rVV10, corrected for spin–orbit coupling", "program": "our DFT code", "structure_from": "r²SCAN+rVV10", "spin_orbit_shift_from": {"formation energy": "r²SCAN+rVV10+SOC in our DFT code"}, "values": {"formation energy": -0.458}, "vCPU_hours": 0.071, "longest_run": "Our DFT code, r²SCAN+rVV10+SOC single point with band energies (14 atoms, 25 k-points, bands at 13 k-points): 9 s on 16 vCPUs (AMD EPYC)"}, {"method": "r²SCAN, corrected for spin–orbit coupling", "program": "our DFT code", "structure_from": "r²SCAN", "spin_orbit_shift_from": {"formation energy": "r²SCAN+SOC in our DFT code"}, "values": {"formation energy": -0.44}, "vCPU_hours": 0.089, "longest_run": "Our DFT code, r²SCAN+SOC single point with band energies (14 atoms, 25 k-points, bands at 14 k-points): 12 s on 16 vCPUs (AMD EPYC)"}], "hybrid functionals": [{"method": "B3LYP", "program": "our DFT code", "values": {"formation energy": -0.454}, "vCPU_hours": 1.4, "longest_run": "Our DFT code, B3LYP relaxation (14 atoms, 25 k-points, 7 steps): 3.0 min on 16 vCPUs (Intel Xeon)"}, {"method": "HSE06", "program": "our DFT code", "values": {"formation energy": -0.461}, "vCPU_hours": 0.75, "longest_run": "Our DFT code, HSE06 relaxation (14 atoms, 25 k-points, 8 steps): 59 s on 16 vCPUs (AMD EPYC)"}, {"method": "HSE06", "program": "VASP 6.6.1", "values": {"formation energy": -0.455}}, {"method": "HSE06+D3", "program": "our DFT code", "values": {"formation energy": -0.515}, "vCPU_hours": 0.79, "longest_run": "Our DFT code, HSE06+D3 relaxation (14 atoms, 25 k-points, 7 steps): 71 s on 16 vCPUs (AMD EPYC)"}, {"method": "HSEsol", "program": "our DFT code", "values": {"formation energy": -0.475}, "vCPU_hours": 3.0, "longest_run": "Our DFT code, HSEsol relaxation (14 atoms, 25 k-points, 8 steps): 7.2 min on 16 vCPUs (AMD EPYC)"}, {"method": "PBE0", "program": "our DFT code", "values": {"formation energy": -0.469}, "vCPU_hours": 1.1, "longest_run": "Our DFT code, PBE0 relaxation (14 atoms, 25 k-points, 8 steps): 1.9 min on 16 vCPUs (Intel Xeon)"}, {"method": "r²SCAN0", "program": "our DFT code", "values": {"formation energy": -0.523}, "vCPU_hours": 0.94, "longest_run": "Our DFT code, r²SCAN0 relaxation (14 atoms, 25 k-points, 7 steps): 97 s on 16 vCPUs (Intel Xeon)"}, {"method": "r²SCANh", "program": "our DFT code", "values": {"formation energy": -0.529}, "vCPU_hours": 0.78, "longest_run": "Our DFT code, r²SCANh relaxation (14 atoms, 25 k-points, 7 steps): 59 s on 16 vCPUs (AMD EPYC)"}, {"method": "HSE06, corrected for spin–orbit coupling", "program": "our DFT code", "structure_from": "HSE06", "spin_orbit_shift_from": {"formation energy": "r²SCAN+SOC in our DFT code"}, "values": {"formation energy": -0.371}, "vCPU_hours": 0.82, "longest_run": "Our DFT code, HSE06+SOC single point with band energies (14 atoms, 15 k-points, bands at 4 k-points): 84 s on 32 vCPUs (AMD EPYC)"}]}, "without_a_value": [{"methods": ["AM05 in VASP"], "why": "It ran, and gave no value of this that we count. Its report says: Elemental S couldn't be calculated in AM05, so there is no formation energy."}]}